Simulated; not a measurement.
{"formula": "Mg0.754Sn0.246O", "space_group": "Fm-3m", "property": "random alloy", "of": {"alloy": "Mg1-xSnxO", "x": 0.246}, "method": {"name": "r²SCAN on a special quasirandom cell of 130 atoms, at 0 K and without the entropy of mixing; the gap is HSE06's without spin–orbit coupling, self-consistent on one k-point, plus what a dense mesh adds in the end members, and with degenerate band edges averaged", "program": "The DFT code, and icet 4.0 for the arrangement", "known_error": "In our tests on 31 oxides and halides of Zn, Cd, Ga, In, Ge, Sn or Sb, HSE06's gap was nearly always narrower than the measured one, by 0.55 eV on average."}, "notes": ["The distances are means over each shared site's 6 nearest atoms in the structure that is given, and leave out any bond that the cell has formed since.", "The formation energy is relative to hcp Mg, grey Sn and O₂ molecules.", "Coordinates of k are in the reciprocal axes of the conventional cell."], "caution": "Some of these results are doubtful; see the notes after them.", "values": {"band_gap_eV": 1.26, "band_gap_with_spin_orbit_eV": 1.26, "gap_type": null, "bowing_at_this_x_eV": null, "end_members_gaps_in_this_structure_eV": {"MgO": 6.54}, "mixing_energy_meV_per_atom": 98.3, "interaction_parameter_eV_per_shared_site": 1.06, "formation_energy_eV_per_atom": -2.325, "density_g_per_cm3": 4.32, "volume_Å3_per_atom": 12.21, "volume_above_vegards_law_percent": 13.9, "mean_lengths_of_the_given_structures_bonds_Å": {"Mg–O": 2.29, "Sn–O": 2.69}}, "structure": {"cell": {"a": 4.614}, "sites": [[{"Mg": 0.754, "Sn": 0.246}, "4a", 0, 0, 0], ["O", "4b", 0.5, 0.5, 0.5]], "relaxed_in": "r²SCAN", "starting_structure": "one between the relaxed MgO and SnO, both begun in the structure of MgO, which is a measured one from the Crystallography Open Database"}, "ground_state": {"method": "r²SCAN", "program": "dft", "energy_above_hull_meV_per_atom": 266}, "notes_on_the_results": {"notes": ["The cell didn't keep the structure that is given, since its atoms moved up to 1.7 Å from their sites and it was strained by 6%, so its values are those of a distorted form.", "The valence top has only 1% of its weight near k = (0.62, 0.52, 0.33) and the conduction bottom has only 4% of its weight at Γ, unlike an end member's, so the gap counts as neither direct nor indirect. It may be narrower in a larger cell.", "The bowing has no value, since SnO has no gap without exact exchange, and in HSE06 its bands may come closer than the 0.13 eV at the points that were read, or be inverted.", "By a learned potential, SnO would distort in this structure and gain 472 meV per atom. Its energy and volume leave that out, while the alloy's cell was free to distort, so the mixing energy may be too low, and the departure from Vegard's law may be the distortion's.", "Among measured and predicted phases the hull is of MgO (Fm-3m), Mg2SnO4 (P4_122) and Sn, and lies 168 meV per atom below the end members in this structure, from which the mixing energy is taken.", "The structure is the supercell's average, in MgO's symmetry, and the atoms lie up to 1.75 Å from its sites. A learned potential took the relaxation's first steps, and DFT finished it."]}, "run_times": {"this_property": ["r²SCAN single point, 6 runs (2 atoms): from 5 s (8×8×8 k-mesh, spin-polarised) to 7 s (520 k-points) on 4 vCPUs, summing to 35 s.", "r²SCAN relaxation, 5 runs (2 atoms): from 5 s (8×8×8 k-mesh, 4 steps) to 7 s (11×11×11 k-mesh, 5 steps) on 4 vCPUs, summing to 30 s.", "r²SCAN relaxation (130 atoms, 2×2×2 k-mesh, 16 steps): 5.5 min on 16 vCPUs (AMD EPYC).", "r²SCAN single point with band energies, 10 runs (2 atoms): from 3 s (8×8×8 k-mesh, bands at 2 k-points) to 13 s (65 k-points, bands at 3 k-points) on 4 vCPUs, summing to 60 s.", "r²SCAN single point with band energies (130 atoms, 1 k-point, bands at 25 k-points): 4.8 min on 16 vCPUs (Intel Xeon).", "The learned potential PET-MAD, first guess at the structure, which DFT may not use (2 atoms): 18 s on 4 vCPUs (AMD EPYC).", "The learned potential PET-MAD, relaxations of the shaken end members, with the choice of their supercell (130 atoms): 4.5 min on 4 vCPUs (AMD EPYC).", "HSE06 single point with band energies, 4 runs (2 atoms, bands at 3 k-points): from 2 s (7×7×7 k-mesh) to 33 s (65 k-points) on 16 vCPUs (Intel Xeon), summing to 57 s.", "icet and the learned potential PET-MAD, search for a special quasirandom structure, and its relaxation to start DFT from (130 atoms): 3.2 min on 4 vCPUs (AMD EPYC).", "r²SCAN+SOC single point with band energies, 2 runs (2 atoms, 65 k-points, bands at 3 k-points): 15 to 22 s each on 4 vCPUs (Intel Xeon).", "r²SCAN+SOC single point with band energies (130 atoms, 1 k-point, bands at 2 k-points): 4.8 min on 16 vCPUs (Intel Xeon).", "HSE06 single point with unfolded bands, 2 runs (130 atoms, 1 k-point): 13 min (bands at 1 k-point) and 34 min (bands at 2 k-points) on 16 vCPUs.", "Together these used 17 vCPU-hours.", "Its runs, timed or not, include those on its pure end members."]}}